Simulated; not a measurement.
{"title": "Cu dissolved in ZrN", "series": ["Cu in conducting nitrides, between the sites", "Cu in conducting nitrides, on a metal's site", "Cu in conducting nitrides, on a non-metal's site", "Guests in ZrN, between the sites", "Guests in ZrN, on the N site", "Guests in ZrN, on the Zr site"], "method": "Plane-wave PAW DFT in our DFT code, in a neutral periodic cell of the ideal crystal, of fixed size, at 0 K, with no zero-point energy or spin–orbit coupling. The learned potential PET-OMat-S 1.0 proposed starting structures, and gives none of the values. r²SCAN relaxed them with quicker settings: a 2×2×2 k-mesh, a smearing of 0.2 eV, coarser grids, larger cores for a host's late metals, and plane waves that fade out around 390 eV. r²SCAN's energies are single points at those structures, on a 6×6×6 mesh (interpolated from a coarser one) with that cutoff at 510 eV and a search for lower electronic and magnetic states, and are extrapolated from a smearing of 0.1 eV to none. PBEsol, RPBE and optB86b-vdW gave single points on the coarse mesh, with spin only where r²SCAN has moments and with those structures stretched to each one's own lattice, and take r²SCAN's correction for the mesh. As a second code, VASP repeated r²SCAN's single points on the coarse mesh, at 600 eV and with its own PAW datasets, and takes the same correction. It's left out where its run seems to have lost the guest's moment, or didn't converge.", "definitions": "A solution energy is that of putting one guest atom in the crystal, and is positive where that costs energy. The guest comes from face-centred cubic Cu. A removed host atom goes to a reservoir at either of two limits. Each is where the host meets that pure element (hexagonal close-packed Zr; N₂ gas) or, if that comes first, where the other element's vacancies cost nothing. Each method has its own limits, which are named as in r²SCAN. These are outer bounds, which ignore antisites, the host's other compounds and any that the guest would form. A relaxation volume is by how much the defect would swell a free crystal, from the cell's pressure. The strain energy is roughly what that swelling would take off the solution energy, and hasn't been taken off. A route's highest saddle includes the making of any vacancy, and so is its activation energy in equilibrium, along its easiest direction. Routes and sites that aren't listed aren't compared, and may be lower.", "known_errors": "These solution energies haven't been checked against measurements. Interstitials' barriers in compounds haven't been checked against measurements. In compounds, activation energies were on average 51% off the measured ones, and 9 of 10 were too high. That misses our mark for the values. In tests, a final mesh 1.6 times as dense moved 9 solution energies by 0.03 eV on average (0.9% of their size, and 0.06 eV at most). Cells of twice the size moved 15 solution energies by 0.05 eV on average (1.4% of their size, and 0.19 eV at most). VASP in our DFT code's place moved 9 solution energies by 0.01 eV on average (0.3% of their size, and 0.03 eV at most).", "host": {"name": "ZrN", "structure": "rock salt", "space_group": "Fm-3m (225)", "r²SCAN lattice constants, Å": [4.586, 4.586, 4.586], "r²SCAN bulk modulus, GPa": 262, "supercell": "128 sites, at least 12.97 Å from their images", "formation energy, eV per atom": {"r²SCAN": -1.94, "PBEsol": -1.94, "RPBE": -1.54, "optB86b-vdW": -1.95, "r²SCAN in VASP": -1.95}, "r²SCAN mean Bader charges, e": {"Zr": 1.98, "N": -1.98}, "r²SCAN chemical potentials, in eV from the pure elements'": {"Zr-rich (where N vacancies cost nothing)": {"Zr": -0.4, "N": -3.48}, "N-rich (where Zr vacancies cost nothing)": {"Zr": -2.62, "N": -1.26}}}, "sites": {"on the Zr site": {"solution energy, eV": {"against pure Zr": {"r²SCAN": 3.98, "PBEsol": 4.46, "RPBE": 3.86, "optB86b-vdW": 4.28, "r²SCAN in VASP": 3.98}, "Zr-rich (where N vacancies cost nothing)": {"r²SCAN": 3.58, "PBEsol": 3.99, "RPBE": 3.41, "optB86b-vdW": 3.89, "r²SCAN in VASP": 3.57}, "N-rich (where Zr vacancies cost nothing)": {"r²SCAN": 1.36, "PBEsol": 1.02, "RPBE": 1.44, "optB86b-vdW": 1.07, "r²SCAN in VASP": 1.36}}, "agreement": "r²SCAN, PBEsol, RPBE and optB86b-vdW put its value against pure Zr from 3.86 to 4.46 eV, a spread of 15% of r²SCAN's value.", "in r²SCAN": {"guest's nearest atoms' distances, Å": {"N": [2.1, 2.11, 2.11, 2.67, 2.67, 2.68]}, "guest's Bader charge, e": 0.61, "guest's Bader volume, Å³": 10.9, "guest's moment, μB": 0.0, "relaxation volume, Å³": -1.4, "those distances in the perfect crystal, Å": {"N": [2.29, 2.29, 2.29, 2.29, 2.29, 2.29]}, "guest's distance from the site, Å": 0.48, "largest move of a host atom, Å": 0.07, "strain energy of the fixed cell, eV": 0.0, "atoms around the guest (x y z from it, Å)": "N -0.28 -2.06 -0.29; N -0.28 0.29 2.07; N 2.07 0.29 -0.28; N -2.64 0.29 -0.28; N -0.28 0.29 -2.64; N -0.28 2.65 -0.28; Zr -0.28 -2.00 2.01; Zr 2.01 -2.00 -0.28; Zr 2.01 0.29 2.01; Zr -2.55 -1.97 -0.28; Zr -0.28 -1.97 -2.55; Zr -2.54 0.29 1.98; Zr 1.98 0.29 -2.54; Zr -0.28 2.56 1.98; Zr 1.98 2.56 -0.28; N 2.02 -2.01 2.02"}}, "on the N site": {"solution energy, eV": {"against pure N": {"r²SCAN": 5.83, "PBEsol": 5.83, "RPBE": 5.07, "optB86b-vdW": 5.8, "r²SCAN in VASP": 5.83}, "Zr-rich (where N vacancies cost nothing)": {"r²SCAN": 2.35, "PBEsol": 2.43, "RPBE": 2.45, "optB86b-vdW": 2.29, "r²SCAN in VASP": 2.35}, "N-rich (where Zr vacancies cost nothing)": {"r²SCAN": 4.57, "PBEsol": 5.4, "RPBE": 4.42, "optB86b-vdW": 5.11, "r²SCAN in VASP": 4.56}}, "agreement": "r²SCAN, PBEsol, RPBE and optB86b-vdW put its value against pure N from 5.07 to 5.83 eV, a spread of 13% of r²SCAN's value.", "in r²SCAN": {"guest's nearest atoms' distances, Å": {"Zr": [2.42, 2.42, 2.42, 2.42, 2.42, 2.42]}, "guest's Bader charge, e": -1.68, "guest's Bader volume, Å³": 17.3, "guest's moment, μB": 0.0, "relaxation volume, Å³": 11.0, "those distances in the perfect crystal, Å": {"Zr": [2.29, 2.29, 2.29, 2.29, 2.29, 2.29]}, "guest's distance from the site, Å": 0.0, "largest move of a host atom, Å": 0.13, "strain energy of the fixed cell, eV": 0.06, "atoms around the guest (x y z from it, Å)": "Zr -2.42 0.00 0.00; Zr 0.00 -2.42 0.00; Zr 2.42 0.00 0.00; Zr 0.00 0.00 2.42; Zr 0.00 2.42 0.00; Zr 0.00 0.00 -2.42; N 2.32 2.32 0.00; N 2.32 0.00 2.32; N -2.32 0.00 -2.32; N 0.00 2.32 2.32; N -2.32 -2.32 0.00; N 0.00 -2.32 -2.32; N 0.00 -2.32 2.32; N -2.32 2.32 0.00; N -2.32 0.00 2.32; N 2.32 0.00 -2.32; N 2.32 -2.32 0.00; N 0.00 2.32 -2.32"}}, "added, as an interstitial": {"solution energy, eV": {"r²SCAN": 7.12, "PBEsol": 7.17, "RPBE": 6.94, "optB86b-vdW": 7.21, "r²SCAN in VASP": 7.12}, "agreement": "r²SCAN, PBEsol, RPBE and optB86b-vdW put it from 6.94 to 7.21 eV, a spread of 4% of r²SCAN's value.", "in r²SCAN": {"form": "The guest is on a site of N, 0.08 Å from its centre. An atom of N lies off the sites, 1.84 Å from the guest.", "guest's nearest atoms' distances, Å": {"N": [1.84]}, "guest's Bader charge, e": -1.13, "guest's Bader volume, Å³": 15.2, "guest's moment, μB": 0.0, "relaxation volume, Å³": 20.7, "atoms around the guest (x y z from it, Å)": "N 1.06 1.06 1.06; Zr 0.03 0.03 -2.40; Zr -2.40 0.03 0.03; Zr 0.03 -2.40 0.03; Zr 0.02 2.50 0.02; Zr 2.50 0.02 0.02; Zr 0.02 0.02 2.50; N -2.27 0.05 -2.27; N 0.05 -2.27 -2.27; N -2.27 -2.27 0.05; N -2.27 2.38 0.05; N 0.05 2.38 -2.27; N -2.27 0.05 2.38; N 2.38 0.05 -2.27; N 2.38 -2.27 0.05; N 0.05 -2.27 2.38", "strain energy of the fixed cell, eV": 0.23}}}, "compared": {"Zr-rich (where N vacancies cost nothing)": {"lowest of these sites": {"r²SCAN": "N site", "PBEsol": "N site", "RPBE": "N site", "optB86b-vdW": "N site", "r²SCAN in VASP": "N site"}, "each route's highest saddle over the guest on its lowest site, or in a pair with a vacancy where that lies lower, eV": {"as an interstitial": {"r²SCAN": 5.79, "PBEsol": 5.71, "RPBE": 5.48, "optB86b-vdW": 5.82, "r²SCAN in VASP": 5.8}, "by Zr vacancies": {"r²SCAN": 6.43, "PBEsol": 7.54, "RPBE": 5.66, "optB86b-vdW": 7.4, "r²SCAN in VASP": 6.43}, "by N vacancies": {"r²SCAN": 3.12, "PBEsol": 3.06, "RPBE": 2.81, "optB86b-vdW": 3.09, "r²SCAN in VASP": 3.12}}, "such a pair's depth under the lowest site, with its vacancy paid for and with no clusters, eV": {"on N sites": {"r²SCAN": 0.11, "PBEsol": 0.08, "RPBE": 0.08, "optB86b-vdW": 0.09, "r²SCAN in VASP": 0.11}}, "lowest of these routes": {"r²SCAN": "by N vacancies", "PBEsol": "by N vacancies", "RPBE": "by N vacancies", "optB86b-vdW": "by N vacancies", "r²SCAN in VASP": "by N vacancies"}}, "N-rich (where Zr vacancies cost nothing)": {"lowest of these sites": {"r²SCAN": "Zr site", "PBEsol": "Zr site", "RPBE": "Zr site", "optB86b-vdW": "Zr site", "r²SCAN in VASP": "Zr site"}, "each route's highest saddle over the guest on its lowest site, or in a pair with a vacancy where that lies lower, eV": {"as an interstitial": {"r²SCAN": 6.89, "PBEsol": 7.23, "RPBE": 6.66, "optB86b-vdW": 7.13, "r²SCAN in VASP": 6.89}, "by Zr vacancies": {"r²SCAN": 3.09, "PBEsol": 3.11, "RPBE": 2.9, "optB86b-vdW": 3.07, "r²SCAN in VASP": 3.08}, "by N vacancies": {"r²SCAN": 8.65, "PBEsol": 10.52, "RPBE": 7.93, "optB86b-vdW": 10.04, "r²SCAN in VASP": 8.64}}, "such a pair's depth under the lowest site, with its vacancy paid for and with no clusters, eV": {"on Zr sites": {"r²SCAN": 0.21, "PBEsol": 0.19, "RPBE": 0.25, "optB86b-vdW": 0.18, "r²SCAN in VASP": 0.21}}, "lowest of these routes": {"r²SCAN": "by Zr vacancies", "PBEsol": "by Zr vacancies", "RPBE": "by Zr vacancies", "optB86b-vdW": "by Zr vacancies", "r²SCAN in VASP": "by Zr vacancies"}}}, "run_times": ["r²SCAN relaxation of the perfect supercell, in our DFT code (128 atoms): 57 s on 16 vCPUs (AMD EPYC).", "r²SCAN single points at the full cutoff, on the fine mesh with a search for lower electronic states, and on the coarse mesh, in our DFT code, 5 runs (128 to 129 atoms): 929 to 2,589 s each on 16 vCPUs (AMD EPYC, Intel Xeon).", "single points in PBEsol, RPBE, optB86b-vdW, in our DFT code, 4 runs (128 to 129 atoms): 121 to 420 s each on 8 vCPUs (AMD EPYC).", "relaxations of a reference crystal or molecule in each functional, in our DFT code, 8 runs (1 to 2 atoms): 6 to 15 s each on 8 vCPUs (AMD EPYC).", "a search for single sites' forms with the learned potential PET-OMat-S 1.0, which only proposes structures, 2 runs (128 atoms): 49 to 91 s each on 4 vCPUs (AMD EPYC, Intel Xeon).", "r²SCAN relaxations of one site, in our DFT code, 2 runs (128 atoms): 76 to 88 s each on 8 vCPUs (AMD EPYC).", "r²SCAN single points at the full cutoff, on the fine mesh with a search for lower electronic states, and on the coarse mesh, in our DFT code (128 atoms): 697 s on 32 vCPUs (AMD EPYC 9755).", "a search for forms and paths with the learned potential PET-OMat-S 1.0, which only proposes structures (129 atoms): 317 s on 8 vCPUs (Intel Xeon).", "a stretch of the search for the lowest path, which is many r²SCAN relaxations and elastic bands, in our DFT code (129 atoms): 1,949 s on 16 vCPUs (AMD EPYC).", "single points in HSE06, in our DFT code (129 atoms): 56 s on one H200."]}